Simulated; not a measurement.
{"formula": "NbSe3", "space_group": "P2_1/m", "property": "plasma frequency and Fermi velocity", "method": {"name": "r²SCAN+rVV10", "program": "The DFT code and BoltzTraP2 26.3.1", "known_error": "In our tests on 28 metals, its plasma frequencies missed the measured ones by 13% in the median and were mostly too high, most of all in the magnets Fe and FeSn, at 1.7 and 2.6 times the measured."}, "notes": ["BoltzTraP2 interpolated the bands from 357 irreducible k-points. The sums over the Fermi surface are at 300 K, without spin–orbit coupling. The plasma frequency is Drude's, unscreened. All electrons are taken to have one mean free path λ, which isn't calculated. Correlations that make electrons heavier are left out.", "The remaining notes are on the crystal's structure and ground state.", "A crystal with this formula and space group has been made, but this one began from another, predicted structure, and needn't have the same arrangement of atoms."], "values": {"plasma_frequency_eV": 4.57, "rms_fermi_velocity_1e5_m_per_s": 7.56, "resistivity_times_mean_free_path_1e-16_ohm_m2": 20.6, "lowest_plasma_frequency_eV": 1.55, "highest_plasma_frequency_eV": 7.1, "resistivity_times_mean_free_path_along_best_axis_1e-16_ohm_m2": 10.7, "resistivity_times_mean_free_path_along_worst_axis_1e-16_ohm_m2": 94.5}, "structure": {"cell": {"a": 5.295, "b": 3.477, "c": 9.373, "beta": 97.99}, "sites": [["Nb", "2e", 0.2095, 0.25, 0.3335], ["Se", "2e", 0.0734, 0.25, 0.8299], ["Se", "2e", 0.5891, 0.25, 0.8311], ["Se", "2e", 0.738, 0.25, 0.4514]], "relaxed_in": "r²SCAN+rVV10", "starting_structure": "a calculated one from the Alexandria database"}, "ground_state": {"method": "r²SCAN+rVV10", "program": "dft", "energy_above_hull_meV_per_atom": 29, "magnetic_order": "none"}, "notes_on_the_results": {"notes": ["The plasma frequency is 7.10 eV along a, 3.13 along b and 1.55 normal to the ab plane, with a root mean square of 4.57. On their own k-mesh, these sums have 0.30 states per eV and atom at the Fermi level.", "The resistivity times λ is 10.7 × 10⁻¹⁶ Ω m² along a, 24.1 along b and 94.5 normal to the ab plane, with a harmonic mean of 20.6.", "The remaining notes are on the crystal's structure and ground state.", "The crystal lies 29 meV per atom above another structure of this formula, a measured one (COD 1009037) in space group P2_1/m too but with its atoms arranged differently."]}, "run_times": {"this_property": ["r²SCAN+rVV10 single point with band energies, 3 runs (8 atoms, 288 k-points): from 13 s (bands at 357 k-points) to 15 s (bands at 126 k-points) on 16 vCPUs (AMD EPYC), summing to 42 s.", "BoltzTraP2, band interpolation and Boltzmann transport, 2 runs (8 atoms, 4 bands): 3 s (126 irreducible k-points) and 4 s (357 irreducible k-points) on 4 vCPUs (Intel Xeon).", "Together these used 12 vCPU-minutes."]}}